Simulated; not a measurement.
{"formula": "Li2SmTmSe4", "space_group": "P2/m", "property": "electric field gradients and quadrupole couplings", "method": {"name": "r²SCAN", "program": "our DFT code", "known_error": "In our tests on 74 crystals, 83 quadrupole couplings of various elements lay typically 10% from the measured ones, and within 25% four times in five, though small ones can be far off."}, "notes": ["The gradients are for atoms at rest. Vzz is the tensor's principal value of largest size. A coupling is the size of eQVzz/h, for the isotope's tabulated quadrupole moment Q (Stone, IAEA, INDC(NDS)-0833, 2021). A site's number counts its element's sites in the structure's order.", "Any hyperfine field from the 4f moments of Sm and Tm is left out.", "The remaining notes are on the crystal's structure and ground state.", "Sm and Tm are calculated as trivalent, with their 4f electrons held in the core, so those moments and levels are left out. Their PAW files are pslibrary's, regenerated with an added f projector that was set by agreement with VASP.", "Sm's empty 4f level may really lie below the conduction band, and narrow the gap. Tm's empty 4f level may really lie below the conduction band, and narrow the gap.", "The gap in r²SCAN is typically 20 to 30% too narrow, by our tests."], "caution": "Some of these results are doubtful; see the notes after them.", "structure": {"cell": {"a": 6.906, "b": 4.072, "c": 7.058, "beta": 109.9}, "sites": [["Li", "1a", 0, 0, 0], ["Li", "1f", 0, 0.5, 0.5], ["Sm", "1e", 0.5, 0.5, 0], ["Tm", "1g", 0.5, 0, 0.5], ["Se", "2m", 0.2462, 0, 0.7408], ["Se", "2n", 0.2501, 0.5, 0.2576]], "relaxed_in": "r²SCAN", "starting_structure": "a calculated one from the Alexandria database"}, "values": {"sites": {"Li1": {"Vzz_1e21_V_per_m2": -0.007, "asymmetry": 0.91, "Vzz_axis": "at 51° to its shortest bond (to Se)", "isotope": "7Li", "quadrupole_coupling_size_MHz": 0.0064, "highest_NQR_line_MHz": 0.0036}, "Li2": {"Vzz_1e21_V_per_m2": 0.009, "asymmetry": 0.29, "Vzz_axis": "at 79° to its shortest bond (to Se)", "isotope": "7Li", "quadrupole_coupling_size_MHz": 0.0087, "highest_NQR_line_MHz": 0.0044}, "Sm": {"Vzz_1e21_V_per_m2": null}, "Tm": {"Vzz_1e21_V_per_m2": null}, "Se1": {"Vzz_1e21_V_per_m2": 1.86, "asymmetry": 0.31}, "Se2": {"Vzz_1e21_V_per_m2": -1.94, "asymmetry": 0.72}}}, "ground_state": {"method": "r²SCAN", "program": "our DFT code", "energy_above_hull_meV_per_atom": 5, "magnetic_order_without_4f_moments": "none"}, "notes_on_the_results": {"notes": ["In 10²¹ V/m², Vzz comes out as +1.82 (asymmetry 0.64) at Sm and +1.37 (asymmetry 0.28) at Tm. That isn't given as a value, since the 4f electrons are frozen as a round shell, which leaves out their own gradient.", "Where the asymmetry is near 1, Vzz's sign and axis say little."]}, "run_times": {"this_property": ["Our DFT code, r²SCAN single point with electric field gradients (8 atoms, 224 k-points): 23 s on 4 vCPUs (AMD EPYC)."]}}